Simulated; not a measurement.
{"formula": "EuRh2P2", "space_group": "I4/mmm", "property": "surface energy and work function", "of": {"face": "(0 0 1)", "terminations": ["Eu, with P at 1.14 Å beneath it as cut", "P, with 2 Rh at 1.33 Å beneath it as cut"]}, "method": {"name": "r²SCAN on a slab", "program": "dft", "known_error": "In our r²SCAN tests on four faces of Fe and Ni, work functions were 0.25 to 1.0 eV too low, and Fe's mean surface energy matched measurement; other magnets' are untested."}, "notes": ["The slab was started in the crystal's magnetic order, and no other was tried at the face.", "The surface stress is rough: in our test on one face of a metal, it went from 0.8 to 1.9 N/m with the mesh and the thickness.", "The moments are sizes, for each element's outermost atoms, however deep those lie. Each is within a sphere whose radius is about 0.4 of its atom's shortest bond, so a change in that bond at the face changes the value by that alone.", "The cut breaks 24.8 Eu–P (3.06 Å), 24.8 Eu–Rh (3.19 Å) and 6.2 P–P (2.29 Å) bonds per nm², for the two new faces together.", "The slab's two sides differ, so its energy and stress are their means, and any pair of numbers is in the order of the terminations.", "The slab is bare and stoichiometric. A learned potential (PET-OMat) chose its cut and starting positions, from which r²SCAN relaxed it, with its middle held. A reconstruction may have been missed, and no other thickness was tried.", "The remaining notes are on the crystal's structure and ground state.", "A real form can lie above another if it is made at high pressure or temperature. DFT can also misrank two forms, as r²SCAN puts rutile above anatase, and hcp Co above bcc.", "r²SCAN can make the volume of a compound of divalent Eu 5% too small.", "r²SCAN puts europium's filled 4f states too high, which often closes a gap.", "r²SCAN can choose the wrong magnetic order in a metal."], "values": {"mean_surface_energy_J_per_m2": 0.97, "work_function_eV": [2.62, 4.88], "mean_tensile_surface_stress_averaged_over_directions_N_per_m": 1.8, "outer_atoms_move_out_from_slab_middle_A": [{"Eu": 0.01}, {"P": -0.15}], "moment_within_spheres_of_topmost_atoms_μB": [{"Eu": 6.86}, {"Eu": 6.68}], "their_moment_within_spheres_in_the_crystal_μB": [{"Eu": 6.65}, {"Eu": 6.65}]}, "structure": {"cell": {"a": 4.014, "c": 9.911}, "sites": [["Eu", "2a", 0, 0, 0], ["Rh", "4d", 0, 0.5, 0.25], ["P", "4e", 0, 0, 0.3846]], "relaxed_in": "r²SCAN", "starting_structure": "a calculated one from the Materials Project", "slab": {"atoms": 20, "thickness_A": 19.8, "surface_cell": {"a": 4.01, "b": 4.01, "gamma": 90.0}}}, "ground_state": {"method": "r²SCAN", "program": "dft", "energy_above_hull_meV_per_atom": 70, "magnetic_order": "antiferromagnetic"}, "notes_on_the_results": {"notes": ["Another cut of this face gives 0.96 J/m².", "The remaining notes are on the crystal's structure and ground state.", "The crystal lies 70 meV per atom above another structure of this formula, one built by analogy with a form of EuIr₂P₂, in space group P3_221."]}, "run_times": {"this_property": ["The learned potential PET-OMat, first guess at the structure, which DFT may not use (10 atoms): 14 s on 4 vCPUs (AMD EPYC).", "The learned potential PET-OMat, screening and relaxations of candidate slabs, 3 runs (at most 96 atoms): from 23 s (1 face) to 2.0 min (12 faces) on 16 vCPUs (Intel Xeon), summing to 3.1 min.", "r²SCAN relaxation in a fixed cell, 5 runs (spin-polarised, cell with vacuum): from 37 s (20 atoms, 81 k-points, 5 steps) to 6.5 min (60 atoms, 18 k-points, 7 steps) on 16 vCPUs, summing to 13 min.", "r²SCAN single point, 10 runs (spin-polarised): from 15 s (10 atoms, 1,372 k-points) to 6.1 min (60 atoms, 42 k-points, cell with vacuum) on 16 vCPUs, summing to 16 min.", "Together these used 8.5 vCPU-hours.", "These runs were for 5 cuts of its faces together."]}}